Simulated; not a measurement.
{"formula": "C5H6N2OS", "space_group": "P2_1/c", "property": "electric field gradients and quadrupole couplings", "method": {"name": "r²SCAN+rVV10", "program": "dft", "known_error": "In our tests on 74 crystals, 83 quadrupole couplings of various elements lay typically 10% from the measured ones, and within 25% four times in five, though small ones can be far off."}, "notes": ["The gradients are for atoms at rest. Vzz is the tensor's principal value of largest size. A coupling is the size of eQVzz/h, for the isotope's tabulated quadrupole moment Q (Stone, IAEA, INDC(NDS)-0833, 2021). A site's number counts its element's sites in the structure's order.", "Our tests had no ²H, and no ¹⁴N in a molecule. Where water or a CH₃, NH₃ or NH₄ group turns, a measured coupling is an average, and can be far smaller.", "The remaining notes are on the crystal's structure and ground state.", "In a crystal of molecules, the gap in r²SCAN+rVV10 was typically 35 to 45% narrower than by G₀W₀ in our tests."], "caution": "Some of these results are doubtful; see the notes after them.", "values": {"sites": {"C1": {"Vzz_1e21_V_per_m2": -3.31, "asymmetry": 0.63}, "C2": {"Vzz_1e21_V_per_m2": -2.11, "asymmetry": 0.98}, "C3": {"Vzz_1e21_V_per_m2": 1.48, "asymmetry": 0.54}, "C4": {"Vzz_1e21_V_per_m2": 3.07, "asymmetry": 0.95}, "C5": {"Vzz_1e21_V_per_m2": 1.1, "asymmetry": 0.37}, "H1": {"Vzz_1e21_V_per_m2": 2.75, "asymmetry": 0.07, "isotope": "2H", "quadrupole_coupling_size_MHz": 0.19, "highest_NQR_line_MHz": 0.146}, "H2": {"Vzz_1e21_V_per_m2": 2.77, "asymmetry": 0.19, "isotope": "2H", "quadrupole_coupling_size_MHz": 0.191, "highest_NQR_line_MHz": 0.152}, "H3": {"Vzz_1e21_V_per_m2": 2.69, "asymmetry": 0.04, "isotope": "2H", "quadrupole_coupling_size_MHz": 0.186, "highest_NQR_line_MHz": 0.141}, "H4": {"Vzz_1e21_V_per_m2": 2.76, "asymmetry": 0.04, "isotope": "2H", "quadrupole_coupling_size_MHz": 0.191, "highest_NQR_line_MHz": 0.145}, "H5": {"Vzz_1e21_V_per_m2": 2.8, "asymmetry": 0.16, "isotope": "2H", "quadrupole_coupling_size_MHz": 0.193, "highest_NQR_line_MHz": 0.153}, "H6": {"Vzz_1e21_V_per_m2": 2.8, "asymmetry": 0.03, "isotope": "2H", "quadrupole_coupling_size_MHz": 0.193, "highest_NQR_line_MHz": 0.147}, "O": {"Vzz_1e21_V_per_m2": -14.2, "asymmetry": 0.42, "isotope": "17O", "quadrupole_coupling_size_MHz": 8.77, "highest_NQR_line_MHz": 2.55}, "N1": {"Vzz_1e21_V_per_m2": -5.08, "asymmetry": 0.62, "Vzz_axis": "at 90° to the line to its nearest atom, an H", "isotope": "14N", "quadrupole_coupling_size_MHz": 2.51, "highest_NQR_line_MHz": 2.27}, "N2": {"Vzz_1e21_V_per_m2": -4.9, "asymmetry": 0.69, "Vzz_axis": "at 89° to the line to its nearest atom, an H", "isotope": "14N", "quadrupole_coupling_size_MHz": 2.42, "highest_NQR_line_MHz": 2.23}, "S": {"Vzz_1e21_V_per_m2": 20.7, "asymmetry": 0.68, "isotope": "33S", "quadrupole_coupling_size_MHz": 34.7, "highest_NQR_line_MHz": 18.7}}}, "structure": {"cell": {"a": 4.134, "b": 14.319, "c": 10.026, "beta": 89.93}, "sites": [["C", "4e", 0.0672, 0.2013, 0.1503], ["C", "4e", 0.1191, 0.1329, 0.6294], ["C", "4e", 0.1358, 0.6934, 0.4554], ["C", "4e", 0.2275, 0.7217, 0.0223], ["C", "4e", 0.267, 0.6029, 0.5045], ["H", "4e", 0.1458, 0.1419, 0.209], ["H", "4e", 0.1499, 0.5798, 0.0242], ["H", "4e", 0.1651, 0.5846, 0.602], ["H", "4e", 0.2151, 0.5469, 0.4343], ["H", "4e", 0.3475, 0.2156, 0.7696], ["H", "4e", 0.5284, 0.6071, 0.5189], ["O", "4e", 0.4193, 0.7164, 0.1166], ["N", "4e", 0.089, 0.6403, 0.9743], ["N", "4e", 0.1891, 0.2149, 0.6907], ["S", "4e", 0.2786, 0.0313, 0.6788]], "relaxed_in": "r²SCAN+rVV10", "starting_structure": "a measured one from the Crystallography Open Database"}, "ground_state": {"method": "r²SCAN+rVV10", "program": "dft", "energy_above_hull_meV_per_atom": 137, "magnetic_order": "none"}, "notes_on_the_results": {"notes": ["By Löwdin's projections, N1's p orbital along the axis of Vzz holds 1.50 electrons, and the two across it 1.25 each on average; N2's p orbital along the axis of Vzz holds 1.50 electrons, and the two across it 1.25 each on average. These counts move charge from anions to cations, so they compare only between sites with like neighbours, and to about 0.03 electron. In our tests such counts followed large changes of a gradient, but not always those of about 10%.", "Where the asymmetry is near 1, Vzz's sign and axis say little.", "The remaining notes are on the crystal's structure and ground state.", "Its volume ends 6% smaller than in the measured structure from which it began. The calculation leaves out thermal and zero-point expansion.", "Another structure of this formula, a measured one (COD 1511815) in space group P2_1/c too, made of separate C₅H₆ON₂S molecules whose atoms are bonded differently, lies 11 meV per atom below the crystal."]}, "run_times": {"this_property": ["r²SCAN+rVV10 single point with electric field gradients (60 atoms, 72 k-points): 21 s on 16 vCPUs (AMD EPYC).", "r²SCAN+rVV10 single point (60 atoms, 72 k-points): 35 s on 16 vCPUs (Intel Xeon).", "Together these used 15 vCPU-minutes."]}}